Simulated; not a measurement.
{"formula": "MgHgZn2Se4", "space_group": "I-42m", "property": "point defect", "of": {"defect": "Zn vacancy"}, "method": {"name": "r²SCAN+rVV10 supercell at one k-point, searched from several starting structures in PBEsol, corrected for its size, and set against HSE06's band edges", "program": "VASP 6.6.1, with our DFT code for the band edges and the permittivity, and pydefect 0.10.1 for the correction", "known_error": "This sort of defect wasn't checked systematically, but donors' levels deeper than 0.1 eV were 0.4 eV from measured ones on average, and anion vacancies' 0.6 eV, and localised holes were up to 0.8 eV too deep; formation energies were 0.5 eV off for Schottky and Frenkel pairs, nearly all in halides, and a like calculation of neutral oxygen vacancies was 0.8 eV off."}, "notes": ["Charges from +4 to −2 were calculated, in a supercell of 48 atoms whose images lie 10.9 Å apart. There, at one mean-value k-point, away from Γ, VASP relaxed 33 defect structures with PBEsol, and then, with r²SCAN+rVV10, the best at each charge that the defect held. A relaxation stops, often at its first step in the second functional, once it is predicted to gain under 4 meV more in the first or 8 meV in the second, and that gain is counted. One that runs out of steps may have up to 50 meV left. The size correction (after Kumagai and Oba) uses a static permittivity of 10.7 to 10.8 by axis.", "The remaining notes are on the crystal's structure and ground state.", "The gap in r²SCAN+rVV10 is typically 20 to 30% too narrow, by our tests.", "With spin–orbit coupling a gap in r²SCAN+rVV10 is usually too narrow, so it needn't be nearer the real one than the gap without."], "caution": "Some of these results are doubtful; see the notes after them.", "values": {"host_band_gap_eV": 1.98, "stable_charges": [2, 0, -1, -2], "further_charges_may_be_stable": true, "transition_levels": [{"charges": "+2/0", "above_valence_band_eV": 0.3, "below_conduction_band_eV": 1.68}, {"charges": "0/-1", "above_valence_band_eV": null, "below_conduction_band_eV": null}, {"charges": "-1/-2", "above_valence_band_eV": 0.89, "below_conduction_band_eV": 1.09, "kind": "hole localised at the defect"}], "formation_energy_with_fermi_level_at_valence_band_top_eV": {"+4": 2.18, "+3": 1.7, "+2": 1.53, "0": 2.13, "-1": 2.52, "-2": 3.41}, "formation_energy_with_fermi_level_in_mid_gap_eV": 1.43, "growth_for_these_energies": {"favours_the_defect": "most", "chemical_potentials_from_elements_at_0_K_eV": {"Zn": -1.59}, "in_equilibrium_with": ["the phases into which the crystal would decompose, in its place", "solid MgSe from the Materials Project", "solid ZnSe from the Materials Project", "solid MgSe₂ from the Materials Project"]}, "opposite_growth": {"chemical_potentials_from_elements_at_0_K_eV": {"Zn": -1.15}, "in_equilibrium_with": ["the phases into which the crystal would decompose, in its place", "elemental Hg", "solid HgSe from the Materials Project", "solid ZnSe from the Materials Project"], "adds_to_formation_energy_eV": 0.44}, "unpaired_electrons": {"+2": 0, "0": 0, "-1": 1, "-2": 0}, "capture_of_a_carrier": {"charge_before": -1, "captures": "electron", "zero_phonon_line_eV": 1.09, "relaxation_energy_eV": 0.45, "mean_phonon_energy_meV": 19, "huang_rhys_factor": 24.2, "classical_barrier_to_nonradiative_capture_eV": 0.22, "emission_peak_if_radiative_eV": 0.63, "emission_width_at_300_K_eV": 0.37}}, "structure": {"cell": {"a": 5.789, "c": 11.845}, "sites": [["Mg", "2a", 0, 0, 0], ["Hg", "2b", 0, 0, 0.5], ["Zn", "4d", 0, 0.5, 0.25], ["Se", "8i", 0.2421, 0.2421, 0.1352]], "relaxed_in": "r²SCAN+rVV10", "starting_structure": "a calculated one from the Alexandria database"}, "ground_state": {"method": "r²SCAN+rVV10", "program": "our DFT code", "energy_above_hull_meV_per_atom": 29, "magnetic_order": "none"}, "notes_on_the_results": {"notes": ["Aligned by the mean electrostatic potential, HSE06's valence-band top lies 0.30 eV below r²SCAN+rVV10's, and its conduction-band bottom 0.23 eV above r²SCAN+rVV10's, whose gap is 1.44 eV with the supercell's settings. These values leave out spin–orbit coupling, which narrows the ground state's gap by 0.11 eV. Unless it is said below, a deep level stays put while those edges move, so its depth changes by that edge's shift.", "The level (+2/0) takes more than one electron at once, and there the charge +1 lies at most 0.30 eV higher (which is what a free hole adds to the charge of 0), so the size of any negative U isn't known. The level (0/−1) isn't settled, since if the localised hole comes out too deep, it comes out too near the valence band. The crossing (0/−2) doesn't depend on that, and lies 0.64 eV above the valence-band top. At the level (−1/−2) the hole is localised on a single Se (one with 1 Hg, 1 Mg and 1 Zn neighbours). Its energy is taken from the orbital that it empties, in the distorted cell with that orbital filled, since r²SCAN would spread it out, and moves with the valence-band top from r²SCAN to HSE06.", "At a charge of −2, its 4 nearest Se (at first 2.46 Å away) move about 0.15 Å inwards. At a charge of 0, its 4 nearest Se (at first 2.46 Å away) move by 0.1 to 0.6 Å inwards, and two Se have formed a bond of 2.40 Å. At a charge of +2, one Se atom nearby moves 2.2 Å, into the empty site, and then has 2 Se at 2.36 to 2.40 Å. At a charge of −1 the defect has the localised hole. 59% of its orbital is on one Se, with 12% in all on two more Se nearby. The first Se's bond to Zn, of 2.40 Å, lengthens by 0.08 Å, its bond to Mg, of 2.51 Å, lengthens by 0.07 Å, and its bond to Hg, of 2.55 Å, lengthens by 0.10 Å. The Se moves 0.38 Å relative to those neighbours.", "At a charge of +4 it or the atoms near it can rearrange, but the best such structure that was found misses being stable by 0.65 eV where it comes nearest: one Se atom nearby moves 2.4 Å, into the empty site, and then has 3 Se at 2.41 Å.", "These energies put the crystal 29 meV per atom above its competing phases of other formulas, which is within the functional's error, so it is taken as level with them, which narrows the chemical potentials' range or fixes them.", "At a charge of −1 the defect can capture an electron from the conduction-band bottom, which frees 1.09 eV. The atoms then move, by 6.1 amu^½ Å in mass-weighted distance, and give 0.45 eV to phonons, so the emission peaks at 0.63 eV. Of that relaxation, 0.14 eV is the correction for the cell's size, mostly for the ions' polarisation beyond it. The motion and its forces are only those within the cell. By the forces that set off that motion, the phonons' mean energy is 19 meV, and so the Huang–Rhys factor is 24. That makes the band 0.22 eV wide at half its height in the cold, and 0.37 eV at 300 K. The two states' parabolas cross 0.22 eV up, which is the classical barrier to capture without light. Any error in HSE06's gap passes into these energies. Stiff modes rule the phonons' mean energy, so the Huang–Rhys factor is a lower bound. In our tests in GaN, this method's emission peaks were 0.15 to 0.9 eV too low.", "At a charge of 0 or above, the vacancy's holes can bond the anions around it in many ways. So further starting structures brought those anions together, or moved one towards the empty site. The most promising new structures, if any, were also relaxed in r²SCAN+rVV10, and count where it finds them clearly lower. A still lower one isn't ruled out. That near the valence-band top, and at so high a charge, (+2/0) may not lie in the gap at all, given the error of the correction for the cell's size.", "These numbers aren't settled, and are only for information. Counted from the valence-band top, the runs put the level (0/−1) at 0.40 eV.", "With the Fermi level less than 0.27 eV below the conduction-band bottom its energy is below zero, so it would form until it had pushed the Fermi level back.", "At a charge of +3, where it isn't stable, the last carriers may be the band's own, which only so small a cell holds near the defect. The size correction reaches 2.2 eV, so the energy at a charge of +4 is less sure. The level (+2/0) lies inside r²SCAN's own valence band, and would leave the gap if it moved with that edge to HSE06's. The charge −1 is stable by only 0.25 eV, which is within this method's error, so it may not be stable at all. Only the nearest neighbours are listed, so longer bonds may be left out."]}, "run_times": {"this_property": ["Our DFT code, r²SCAN single point, 2 runs (8 atoms): 5 s (75 k-points) and 17 s (200 k-points) on 4 vCPUs (AMD EPYC).", "Our DFT code, r²SCAN single point with band energies, 2 runs (8 atoms, 75 k-points): 11 s (bands at 3 k-points) and 13 s (bands at 49 k-points) on 4 vCPUs (AMD EPYC).", "Our DFT code, HSE06 single point (8 atoms, 75 k-points): 39 s on 16 vCPUs (AMD EPYC).", "Our DFT code, r²SCAN single point with band energies (8 atoms, 5×5×5 k-mesh, bands at 4 k-points): 11 s on 4 vCPUs (AMD EPYC).", "Our DFT code, r²SCAN DFPT Γ-point phonons, permittivity and Born charges with their ground state (8 atoms, 147 k-points, further k-points of its own for the field's response): 54 s on 16 vCPUs (AMD EPYC).", "pydefect, finite-size charge corrections, 42 runs: 2 to 4 s each on 4 vCPUs (AMD EPYC), summing to 1.8 min.", "Its runs, timed or not, include those on the perfect crystal, and any on an element, but not those behind its hull of competing phases."]}}